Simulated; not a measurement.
{"formula": "LaTiO3", "space_group": "Pnma", "property": "surface energy and work function", "of": {"face": "(0 0 1)", "termination": "2 O, with O at 0.75 Å beneath it as cut"}, "method": {"name": "r²SCAN on a slab", "program": "dft", "known_error": "In our r²SCAN tests on four faces of Fe and Ni, work functions were 0.25 to 1.0 eV too low, and Fe's mean surface energy matched measurement; other magnets' are untested."}, "notes": ["The slab was started in the crystal's magnetic order, and no other was tried at the face.", "The surface stress is rough: in our test on one face of a metal, it went from 0.8 to 1.9 N/m with the mesh and the thickness.", "The moments are sizes, for each element's outermost atoms, however deep those lie. Each is within a sphere whose radius is about 0.4 of its atom's shortest bond, so a change in that bond at the face changes the value by that alone.", "The cut breaks 13.5 La–O (2.43 to 2.69 Å) and 9.0 Ti–O (2.01 Å) bonds per nm², besides 4.5 La–O (3.20 Å) contacts, for the two new faces together.", "The slab's atoms weren't shaken in DFT, so any distortion that orders the orbitals at the face may have been missed. In our tests with a U on six faces whose ions have a choice of orbitals, shaking lowered two surface energies, by 12 and 23%.", "The slab is bare and stoichiometric. A learned potential (PET-OMat) chose its cut and starting positions, from which r²SCAN relaxed it. A reconstruction may have been missed, and no other thickness was tried.", "The remaining notes are on the crystal's structure and ground state.", "Without a U, r²SCAN can turn an insulating oxide or halide with moments into a metal.", "r²SCAN can give a metal moments that are too large, or that the real one lacks, and can choose the wrong order."], "caution": "Some of these results are doubtful; see the notes after them.", "values": {"surface_energy_J_per_m2": 1.19, "work_function_eV": null, "tensile_surface_stress_averaged_over_directions_N_per_m": 2.6, "outer_atoms_move_out_from_slab_middle_A": {"O": -0.28}, "moment_within_spheres_of_topmost_atoms_μB": {"Ti": 0.38}, "their_moment_within_spheres_in_the_crystal_μB": {"Ti": 0.55}}, "structure": {"cell": {"a": 5.603, "b": 7.944, "c": 5.588}, "sites": [["La", "4c", 0.0494, 0.25, 0.4932], ["Ti", "4a", 0, 0, 0], ["O", "4c", 0.4937, 0.25, 0.5763], ["O", "8d", 0.2037, 0.5384, 0.7097]], "relaxed_in": "r²SCAN", "starting_structure": "a measured one from the Crystallography Open Database", "slab": {"atoms": 40, "thickness_A": 11.2, "surface_cell": {"a": 5.6, "b": 7.94, "gamma": 90.0}}}, "ground_state": {"method": "r²SCAN", "program": "dft", "energy_above_hull_meV_per_atom": 0, "magnetic_order": "antiferromagnetic"}, "notes_on_the_results": {"notes": ["The crystal has next to no gap, but the slab has one of 0.31 eV, and its Fermi level is taken at the middle of that. So its levels are unreliable, and aren't given as values.", "In r²SCAN+U (U = 1.4 eV on Ti) the crystal has a gap of 1.05 eV. Here it's relaxed and cut without the U, since our slabs can't be started from the orbitals that it fills with one. The slab's d or f electrons may still have settled in other orbitals than the crystal's, which isn't checked directly."]}, "run_times": {"this_property": ["The learned potential PET-OMat, first guess at the structure, which DFT may not use (20 atoms): 12 s on 4 vCPUs (AMD EPYC).", "The learned potential PET-OMat, screening and relaxations of candidate slabs, 4 runs (at most 96 atoms): from 70 s (1 face) to 5.0 min (12 faces) on 16 vCPUs, summing to 9.7 min.", "r²SCAN relaxation in a fixed cell, 5 runs (40 atoms, spin-polarised, cell with vacuum): from 13 min (35 k-points, 7 steps) to 46 min (35 k-points, 14 steps) on 16 vCPUs, summing to 2.7 h.", "r²SCAN single point, 6 runs (spin-polarised): from 4.3 min (20 atoms, 840 k-points) to 21 min (40 atoms, 100 k-points, cell with vacuum) on 16 vCPUs, summing to 63 min.", "r²SCAN single point with band energies, 2 runs (40 atoms, 70 k-points, spin-polarised, cell with vacuum): 9.0 min (bands at 22 k-points) and 22 min (bands at 29 k-points) on 16 vCPUs.", "Together these used 70 vCPU-hours.", "These runs were for 3 cuts of its faces together."]}}